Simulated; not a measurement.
{"formula": "KSr2NpCl8", "space_group": "P2/m", "property": "electric field gradients and quadrupole couplings", "method": {"name": "r²SCAN+U (U = 1 eV on Np)", "program": "dft", "known_error": "In our tests on 74 crystals, none a known magnet or with a U, 83 quadrupole couplings lay typically 10% from the measured ones, but small ones can be far off, and in four salts with nearly degenerate d orbitals Fe's Mössbauer splittings were mostly 1.6 to 3 times too large."}, "notes": ["The gradients are for atoms at rest. Vzz is the tensor's principal value of largest size. A coupling is the size of eQVzz/h, for the isotope's tabulated quadrupole moment Q (Stone, IAEA, INDC(NDS)-0833, 2021). A site's number counts its element's sites in the structure's order.", "Spin–orbit coupling is left out, which can move the gradients at and beside Np. In our tests it moved some heavy elements' by next to nothing, and Bi's in Bi₂Se₃ by over half.", "The gradients are those of the magnetic state, whose order, uneven filling of the orbitals or slight distortion can give a site a gradient or an asymmetry that the structure's symmetry forbids. Where it makes a site's atoms differ, the largest is given. An NQR line leaves out the hyperfine field of that order, which would split it.", "The remaining notes are on the crystal's structure and ground state.", "The ground state's moments on neptunium are the spins alone, without the orbital moments that spin–orbit coupling brings. The real moments on neptunium, and their order, may be quite different, or they may vanish.", "With spin–orbit coupling a gap in r²SCAN+U is usually too narrow, so it needn't be nearer the real one than the gap without.", "r²SCAN+U can choose the wrong magnetic order, or give one to a crystal that really has none."], "caution": "Some of these results are doubtful; see the notes after them.", "structure": {"cell": {"a": 6.656, "b": 8.996, "c": 6.652, "beta": 90.24}, "sites": [["K", "1a", 0, 0, 0], ["Sr", "2l", 0.5, 0.2455, 0.5], ["Np", "1b", 0, 0.5, 0], ["Cl", "2m", 0.2681, 0, 0.3635], ["Cl", "2n", 0.2591, 0.5, 0.3354], ["Cl", "4o", 0.2405, 0.2796, 0.8476]], "relaxed_in": "r²SCAN+U (U = 1 eV on Np)", "starting_structure": "a calculated one from the Alexandria database"}, "values": {"sites": {"K": {"Vzz_1e21_V_per_m2": -1.53, "asymmetry": 0.81, "isotope": "39K", "quadrupole_coupling_size_MHz": 2.23, "highest_NQR_line_MHz": 1.23}, "Sr": {"Vzz_1e21_V_per_m2": 2.81, "asymmetry": 0.9, "isotope": "87Sr", "quadrupole_coupling_size_MHz": 20.7, "highest_NQR_line_MHz": 3.22}, "Np": {"Vzz_1e21_V_per_m2": null}, "Cl1": {"Vzz_1e21_V_per_m2": 2.41, "asymmetry": 0.78, "Vzz_axis": "along b", "isotope": "35Cl", "quadrupole_coupling_size_MHz": 4.76, "highest_NQR_line_MHz": 2.61}, "Cl2": {"Vzz_1e21_V_per_m2": -4.7, "asymmetry": 0.94, "Vzz_axis": "at 84° to its shortest bond (to Np)", "isotope": "35Cl", "quadrupole_coupling_size_MHz": 9.29, "highest_NQR_line_MHz": 5.29}, "Cl3": {"Vzz_1e21_V_per_m2": 4.1, "asymmetry": 0.54, "Vzz_axis": "at 15° to its shortest bond (to Np)", "isotope": "35Cl", "quadrupole_coupling_size_MHz": 8.09, "highest_NQR_line_MHz": 4.24}}}, "ground_state": {"method": "r²SCAN+U", "program": "dft", "energy_above_hull_meV_per_atom": 69, "magnetic_order": "ferromagnetic", "kind_of_order_is_decided_in_this_method": false}, "notes_on_the_results": {"notes": ["In 10²¹ V/m², Vzz comes out as +18.2 (asymmetry 0.33) at Np. That isn't given as a value, since the f shell may be partly filled, and this calculation can't be relied on for which of its orbitals are filled.", "By Löwdin's projections, Cl1's p orbital along the axis of Vzz holds 1.84 electrons, and the two across it 1.87 each on average; Cl2's p orbital along the axis of Vzz holds 1.88 electrons, and the two across it 1.80 each on average; Cl3's p orbital along the axis of Vzz holds 1.77 electrons, and the two across it 1.87 each on average. These counts move charge from anions to cations, so they compare only between sites with like neighbours, and to about 0.03 electron. In our tests an imbalance of under 0.2 electron followed the gradient poorly.", "Where the asymmetry is near 1, Vzz's sign and axis say little.", "The remaining notes are on the crystal's structure and ground state.", "The magnetic order is undecided, since the lowest states are too close to rank with confidence.", "The electrons with a U may settle in several states, and this is the lowest that a search found in this cell."]}, "run_times": {"this_property": ["r²SCAN+U single point with electric field gradients (12 atoms, 108 k-points, spin-polarised): 70 s on 16 vCPUs (Intel Xeon).", "r²SCAN+U single point (12 atoms, 108 k-points, spin-polarised): 45 s on 16 vCPUs (Intel Xeon).", "Together these used 31 vCPU-minutes."]}}